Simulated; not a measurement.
{"formula": "Y2Pd2Cu15", "space_group": "R-3m", "property": "electric field gradients and quadrupole couplings", "method": {"name": "r²SCAN", "program": "our DFT code", "known_error": "In our tests on 74 crystals, 83 quadrupole couplings of various elements lay typically 10% from the measured ones, and within 25% four times in five, though small ones can be far off."}, "notes": ["The gradients are for atoms at rest. Vzz is the tensor's principal value of largest size. A coupling is the size of eQVzz/h, for the isotope's tabulated quadrupole moment Q (Stone, IAEA, INDC(NDS)-0833, 2021). A site's number counts its element's sites in the structure's order.", "The gradient at Pd is what is left of large parts that cancel. In our repeats of gradients over 0.3 × 10²¹ V/m² that passed our other checks, our DFT code's and VASP's sizes differed by over a quarter at 3 of 36 sites of Pd and 12 of 55 of Pt."], "caution": "Some of these results are doubtful; see the notes after them.", "structure": {"cell": {"a": 8.567, "c": 12.295}, "sites": [["Y", "6c", 0, 0, 0.3388], ["Pd", "6c", 0, 0, 0.1065], ["Cu", "9d", 0.5, 0, 0.5], ["Cu", "18f", 0.2959, 0, 0], ["Cu", "18h", 0.1647, 0.8353, 0.4863]], "relaxed_in": "r²SCAN", "starting_structure": "a calculated one from the Alexandria database"}, "values": {"sites": {"Y": {"Vzz_1e21_V_per_m2": null}, "Pd": {"Vzz_1e21_V_per_m2": 6.35, "asymmetry": 0.0, "isotope": "105Pd", "quadrupole_coupling_size_MHz": 101, "highest_NQR_line_MHz": 30.4}, "Cu1": {"Vzz_1e21_V_per_m2": 3.07, "asymmetry": 0.03, "Vzz_axis": "at 49° to its shortest bond (to Cu)", "isotope": "63Cu", "quadrupole_coupling_size_MHz": 16.3, "highest_NQR_line_MHz": 8.16}, "Cu2": {"Vzz_1e21_V_per_m2": -2.98, "asymmetry": 0.64, "Vzz_axis": "along c", "isotope": "63Cu", "quadrupole_coupling_size_MHz": 15.8, "highest_NQR_line_MHz": 8.44}, "Cu3": {"Vzz_1e21_V_per_m2": -3.04, "asymmetry": 0.57, "Vzz_axis": "at right angles to c", "isotope": "63Cu", "quadrupole_coupling_size_MHz": 16.2, "highest_NQR_line_MHz": 8.5}}}, "ground_state": {"method": "r²SCAN", "program": "our DFT code", "energy_above_hull_meV_per_atom": 31, "magnetic_order": "none"}, "notes_on_the_results": {"notes": ["In 10²¹ V/m², Vzz comes out as −0.35 (asymmetry 0.00) at Y. That isn't given as a value, since it changes much with the k-points.", "By Löwdin's projections, Cu1's d orbitals hold 9.77 electrons, and dxy + dx²−y² − (dxz + dyz)/2 − dz² is +0.01, with z along the axis of Vzz; Cu2's d orbitals hold 9.78 electrons, and dxy + dx²−y² − (dxz + dyz)/2 − dz² is 0.00, with z along the axis of Vzz; Cu3's d orbitals hold 9.77 electrons, and dxy + dx²−y² − (dxz + dyz)/2 − dz² is 0.00, with z along the axis of Vzz. These counts move charge from anions to cations, so they compare only between sites with like neighbours, and to about 0.03 electron. A positive imbalance makes Vzz more positive, but uneven p orbitals, which aren't counted, often outweigh it.", "At Pd, a coarser mesh of k-points may change the gradient by up to a quarter, or by 0.04 × 10²¹ V/m² where it is small."]}, "run_times": {"this_property": ["Our DFT code, r²SCAN single point with electric field gradients, 2 runs (19 atoms): 29 s (400 k-points) and 62 s (864 k-points) on 16 vCPUs (Intel Xeon).", "Our DFT code, r²SCAN single point (19 atoms, 400 k-points): 39 s on 16 vCPUs (Intel Xeon).", "Together these used 35 vCPU-minutes."]}}